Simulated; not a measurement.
{"formula": "LiMgAsO4", "space_group": "Pnma", "property": "lattice thermal conductivity", "of": {"temperature_K": 300}, "method": {"name": "the phonons' Boltzmann equation with three-phonon, four-phonon and isotope scattering, and wave-like tunnelling between branches, on forces from r²SCAN", "program": "The DFT code, phono3py 4.13 and FourPhonon 1.3, with our own scripts for the force constants", "known_error": "In our test of r²SCAN near 300 K on 7 crystals with such strongly damped phonons, it was typically a factor of 1.4 from the measured value, and mostly too low."}, "notes": ["The crystal is taken as perfectly ordered, and any mixing of its elements on one kind of site, as in a solid solution, would usually lower the conductivity, and greatly if their masses differ widely.", "The conductivity is a mean over directions, for the perfect lattice as it is at 0 K, whether or not that survives to this temperature.", "The force constants were fitted to the forces in 50 randomly displaced supercells, with Born charges found by perturbation theory with r²SCAN.", "The strongest bonds set the cubic forces' share, which says little of a loosely held atom.", "The carriers' medians are weighted by the heat that each mode carries, and that of the free path needn't be the product of the other two. These medians follow whichever modes still carry the heat, so more scattering can raise them.", "Branches are counted from the lowest at each wavevector.", "The phonons' mesh has 189 wavevectors, and a listed mode's share of the heat is that of all its equivalent wavevectors together. The modes nearest Γ also stand for the longer waves that the mesh misses, so their shares, and those of the lowest frequencies, depend on the mesh. The four-phonon rates are sampled at random, so the lifetime and share of a mode that is scattered mostly that way can be far off.", "Tunnelling between branches is in the conductivity, and is left out of the shares of the heat and of the medians.", "An element's sites are numbered in the order in which the structure lists them.", "Wavevectors q are in the reciprocal axes of the conventional cell.", "The remaining notes are on the crystal's structure and ground state.", "The gap in r²SCAN is typically 20 to 30% too narrow, by our tests."], "caution": "Some of these results are doubtful; see the notes after them.", "values": {"conductivity_W_per_m_K": 3.4, "conductivity_by_axis_W_per_m_K": {"a": 2.5, "b": 4.0, "c": 3.7}, "isotopically_pure_conductivity_W_per_m_K": 3.4, "conductivity_in_100_nm_grains_W_per_m_K": 2.7, "conductivity_by_axis_within_one_100_nm_grain_W_per_m_K": {"a": 2.0, "b": 3.1, "c": 2.9}, "frequency_below_which_heat_is_carried_in_100_nm_grains_cm-1": {"50%": 79, "90%": 209}, "percent_of_heat_by_the_lowest_three_branches_in_100_nm_grains": 71, "lattice_thermal_diffusivity_mm2_per_s": 1.2, "isochoric_heat_capacity_MJ_per_m3_K": 2.79, "heat_carriers": {"median_free_path_nm": 23, "median_speed_km_per_s": 3.6, "median_lifetime_ps": 5.4, "percent_of_heat_capacity_that_carries_half_the_heat": 0.55}, "frequency_below_which_heat_is_carried_cm-1": {"50%": 65, "90%": 159}, "percent_of_heat_by_frequency_cm-1": {"0 to 50": 24, "50 to 100": 51, "100 to 150": 14, "150 to 200": 3, "200 to 250": 2, "250 to 300": 2, "over 300": 4}, "percent_of_heat_by_branch": {"1": 21, "2": 40, "3": 17, "4": 5, "5": 3, "6": 1, "7 to 84": 13}, "modes_that_carry_the_most_heat": [{"branch": 2, "at": "q = (0, 1/7, 1/9)", "equivalent_wavevectors": 4, "frequency_cm-1": 49, "speed_km_per_s": 4.3, "lifetime_ps": 30, "percent_of_heat": 8.2}, {"branch": 2, "at": "q = (1/3, 0, 1/9)", "equivalent_wavevectors": 4, "frequency_cm-1": 54, "speed_km_per_s": 4.0, "lifetime_ps": 18, "percent_of_heat": 5.2}, {"branch": 2, "at": "q = (1/3, 1/7, 1/9)", "equivalent_wavevectors": 8, "frequency_cm-1": 64, "speed_km_per_s": 4.0, "lifetime_ps": 9.5, "percent_of_heat": 4.5}, {"branch": 3, "at": "q = (0, 1/7, 0)", "equivalent_wavevectors": 2, "frequency_cm-1": 53, "speed_km_per_s": 6.3, "lifetime_ps": 14, "percent_of_heat": 4.5}, {"branch": 3, "at": "q = (0, 0, 1/9)", "equivalent_wavevectors": 2, "frequency_cm-1": 56, "speed_km_per_s": 7.2, "lifetime_ps": 10, "percent_of_heat": 4.1}, {"branch": 2, "at": "q = (0, 1/7, 0)", "equivalent_wavevectors": 2, "frequency_cm-1": 32, "speed_km_per_s": 3.9, "lifetime_ps": 28, "percent_of_heat": 3.6}, {"branch": 1, "at": "q = (1/3, 1/7, 1/9)", "equivalent_wavevectors": 8, "frequency_cm-1": 56, "speed_km_per_s": 3.5, "lifetime_ps": 6.9, "percent_of_heat": 2.6}, {"branch": 2, "at": "q = (1/3, 1/7, 0)", "equivalent_wavevectors": 4, "frequency_cm-1": 50, "speed_km_per_s": 3.6, "lifetime_ps": 11, "percent_of_heat": 2.6}], "heat_capacity_weighted_anharmonic_linewidth_percent_of_frequency": 5.7, "cubic_forces_at_classical_thermal_displacements_percent_of_harmonic": 15, "four_phonon_percent_of_heat_carrying_phonons_scattering": 16, "tunnelling_percent_of_conductivity": 16}, "structure": {"cell": {"a": 10.404, "b": 5.958, "c": 4.866}, "sites": [["Li", "4a", 0, 0, 0], ["Mg", "4c", 0.2257, 0.25, 0.4921], ["As", "4c", 0.4063, 0.25, 0.9325], ["O", "4c", 0.0555, 0.25, 0.7046], ["O", "4c", 0.4026, 0.25, 0.2766], ["O", "8d", 0.1701, 0.531, 0.2773]], "relaxed_in": "r²SCAN", "starting_structure": "a calculated one from the Materials Project"}, "ground_state": {"method": "r²SCAN", "program": "dft", "energy_above_hull_meV_per_atom": 3, "magnetic_order": "none"}, "notes_on_the_results": {"notes": ["The conductivity would be 22% higher without four-phonon scattering, and unchanged in the relaxation-time approximation.", "Our own correction for the longest sound waves, which phono3py's mesh samples poorly, gives 15% of the conductivity.", "The grains' walls are taken to scatter every phonon. The conductivity in grains includes 0.56 W/(m K) of tunnelling, which was calculated again with the walls' scattering added to the modes' widths. The values by axis within one grain include tunnelling.", "Tunnelling isn't calculated again for the mean values without four-phonon scattering and with one isotope of each element, but is held at 0.56 W/(m K).", "By the fitted force constants, the lowest optical mode at Γ is 84 cm⁻¹, moving the atoms mostly along b, with 42% of its kinetic energy on As, 31% on O (20% on O3) and 20% on Li; and the lowest mode of the waves that double the cell, at q = (1/2, 0, 0), is 57 cm⁻¹, moving the atoms mostly along b, with 44% of its kinetic energy on As, 36% on O (20% on O3) and 12% on Mg. A mode can be low because its atoms are heavy, so these shares needn't show which atom is held most loosely.", "At 300 K its phonons are strongly damped. Heat then also shifts their frequencies, which is left out, and can change the value by a third or more.", "A separate calculation of its harmonic spectrum, by frozen waves, found no imaginary mode at its own wavevectors."]}, "run_times": {"this_property": ["Drawing of randomly displaced supercells: 2 s on 4 vCPUs (AMD EPYC).", "r²SCAN single point, 54 runs: from 9 s (140 atoms, 2 k-points) to 24 s (140 atoms, 6 k-points) on 16 vCPUs (AMD EPYC), summing to 12 min.", "r²SCAN DFPT permittivity and Born charges with their ground state (28 atoms, 36 k-points, further k-points of its own for the field's response): 18 s on 16 vCPUs (AMD EPYC).", "phono3py and FourPhonon, phonon Boltzmann transport with three-phonon scattering and randomly sampled four-phonon processes, after a fit of force constants to given forces (28 atoms, 189 three-phonon q-points): 5.5 min on 16 vCPUs (AMD EPYC).", "Together these used 4.8 vCPU-hours."]}}